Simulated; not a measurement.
{"formula": "Mo5B2P", "space_group": "I4/mcm", "property": "vacancy", "of": {"defect": "Mo vacancy", "site": ["Mo", "4c", 0, 0, 0], "charge": 0}, "method": {"name": "r²SCAN supercell, relaxed in a fixed cell", "program": "dft", "known_error": "In 25 pure metals the vacancy's energy was 0.3 eV from the measured one on average and up to 1.1 eV off; no alloy or metallic compound was checked, and of magnetic compounds only two oxides, whose O vacancies were 0.3 and 0.9 eV too high."}, "notes": ["It is in a supercell of 80 atoms that repeats every 11.0 Å.", "In the compound the chemical potential of Mo is at most its element's, and wherever it is lower, the vacancy costs less by as much.", "An element's sites are numbered in the order in which the structure lists them."], "structure": {"cell": {"a": 5.972, "c": 11.091}, "sites": [["Mo", "4c", 0, 0, 0], ["Mo", "16l", 0.1664, 0.6664, 0.14], ["B", "8h", 0.3818, 0.8818, 0], ["P", "4a", 0, 0, 0.25]], "relaxed_in": "r²SCAN", "starting_structure": "a calculated one from the Materials Cloud three-dimensional crystals database, as copied in the data set Massive Atomic Diversity"}, "values": {"formation_energy_with_its_atom_put_in_its_element_eV": 1.14, "the_same_with_no_atom_moved_eV": 1.46, "element_as": "bcc Mo (space group Im-3m)", "change_of_net_moment_muB": 0.0}, "ground_state": {"method": "r²SCAN", "program": "dft", "energy_above_hull_meV_per_atom": 0, "magnetic_order": "none"}, "notes_on_the_results": {"notes": ["Of the sites that DFT relaxed, the cheapest is Mo1.", "Relaxing moves the nearest atoms: 4 B by 0.05 Å inwards; 8 Mo by 0.06 Å inwards; 2 P by 0.07 Å inwards.", "A learned potential (PET-OMat) gave DFT its first guesses, and found no other low minimum by pushing the atoms around this vacancy. Also relaxed: Mo2, 0.23 eV higher (its largest move is P's 0.16 Å). That comparison is only on the relaxation's coarser k-points."]}, "run_times": {"this_property": ["The learned potential PET-OMat, relaxations of a supercell with a vacancy (79 atoms, 2 defect positions): 44 s on 16 vCPUs (AMD EPYC).", "r²SCAN relaxation in a fixed cell, 3 runs (3×3×3 k-mesh): from 27 s (79 atoms, 4 steps) to 80 s (79 atoms, 5 steps) on 16 vCPUs (AMD EPYC), summing to 2.2 min.", "r²SCAN single point, 8 runs: from 19 s (79 atoms, 3×3×3 k-mesh) to 2.6 min (79 atoms, 3×3×3 k-mesh, spin-polarised) on 16 vCPUs, summing to 11 min.", "r²SCAN single point (16 atoms, 135 k-points): 10 s on 4 vCPUs (AMD EPYC).", "Together these used 3.6 vCPU-hours.", "Its runs, timed or not, include those on the perfect crystal, but not any shared ones behind its element's energy."]}}